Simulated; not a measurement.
{"formula": "Y2NbRu5B2", "space_group": "P4/mbm", "property": "Bader charges", "method": {"name": "r²SCAN, with Bader's analysis of the density", "program": "our DFT code", "known_error": "In our tests on over 100 crystals, our DFT code's and VASP's mean charges of an element differed by 0.01 e in the median, and by about 0.3 e at most, in perchlorates, where our DFT code's match a calculation with all the electrons."}, "notes": ["Sites are numbered by element in the order of the structure's list, and are given only where an element's atoms differ by 0.05 e or more.", "A Bader charge is not an oxidation state: in a salt it's usually smaller, and in an alloy it also counts how the atoms share the space.", "Our own script averages the atoms' charges, and gives any maximum of the density on a bond between two like atoms of a non-metal or metalloid to those atoms.", "Electrons between the atoms, as in an electride, count as an atom's unless the density has a maximum there."], "values": {"mean_charges_e": {"Y": 1.62, "Nb": 1.1, "Ru": -0.72, "B": -0.38}, "charges_of_unlike_sites_e": {"Ru1": -0.46, "Ru2": -0.78}, "mean_basin_volumes_Å3": {"Y": 12.9, "Nb": 13.7, "Ru": 17.6, "B": 8.4}}, "structure": {"cell": {"a": 9.629, "c": 3.114}, "sites": [["Y", "4g", 0.1748, 0.6748, 0], ["Nb", "2a", 0, 0, 0], ["Ru", "2c", 0, 0.5, 0.5], ["Ru", "8j", 0.0709, 0.2178, 0.5], ["B", "4g", 0.3796, 0.8796, 0]], "relaxed_in": "r²SCAN", "starting_structure": "a calculated one from the Alexandria database"}, "ground_state": {"method": "r²SCAN", "program": "our DFT code", "energy_above_hull_meV_per_atom": 0, "magnetic_order": "none"}, "run_times": {"this_property": ["Our DFT code, r²SCAN single point with Bader charges (20 atoms, 324 k-points): 22 s on 16 vCPUs (AMD EPYC)."]}}